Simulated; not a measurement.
{"formula": "YMg5Sn6", "space_group": "C2/m", "property": "plasma frequency and Fermi velocity", "method": {"name": "r²SCAN", "program": "The DFT code and BoltzTraP2 26.3.1", "known_error": "In our tests on 28 metals, its plasma frequencies missed the measured ones by 13% in the median and were mostly too high, most of all in the magnets Fe and FeSn, at 1.7 and 2.6 times the measured."}, "notes": ["BoltzTraP2 interpolated the bands from 4513 irreducible k-points. The sums over the Fermi surface are at 300 K, without spin–orbit coupling. The plasma frequency is Drude's, unscreened. All electrons are taken to have one mean free path λ, which isn't calculated. Correlations that make electrons heavier are left out.", "The remaining notes are on the crystal's structure and ground state.", "r²SCAN puts grey tin, the reference for Sn, about 0.1 eV per atom too far below white tin, the metal (against the real difference in Mehl et al., arXiv:2010.07168). So a metal's formation energy can be about 0.1 eV too high for each Sn atom, as our fit to measured intermetallics also finds, with a wide scatter. That changes its energy above the hull only where elemental Sn is a competing phase."], "values": {"plasma_frequency_eV": 5.32, "rms_fermi_velocity_1e5_m_per_s": 8.45, "resistivity_times_mean_free_path_1e-16_ohm_m2": 15.7, "lowest_plasma_frequency_eV": 3.14, "highest_plasma_frequency_eV": 6.14, "resistivity_times_mean_free_path_along_best_axis_1e-16_ohm_m2": 12.1, "resistivity_times_mean_free_path_along_worst_axis_1e-16_ohm_m2": 38.9}, "structure": {"cell": {"a": 9.316, "b": 10.479, "c": 6.216, "beta": 102.15}, "sites": [["Y", "2a", 0, 0, 0], ["Mg", "2d", 0, 0.5, 0.5], ["Mg", "4g", 0, 0.3371, 0], ["Mg", "4h", 0, 0.1642, 0.5], ["Sn", "4i", 0.2548, 0, 0.742], ["Sn", "8j", 0.2447, 0.328, 0.7334]], "relaxed_in": "r²SCAN", "starting_structure": "a calculated one from the Alexandria database"}, "ground_state": {"method": "r²SCAN", "program": "dft", "energy_above_hull_meV_per_atom": 147, "magnetic_order": "none"}, "notes_on_the_results": {"notes": ["The plasma frequency is 6.14 eV along b, 6.12 at 3° from c and 3.14 at 3° from the normal to the bc plane, with a root mean square of 5.32. On their own k-mesh, these sums have 0.38 states per eV and atom at the Fermi level.", "The resistivity times λ is 12.1 × 10⁻¹⁶ Ω m² at 3° from c, 12.2 along b and 38.9 at 3° from the normal to the bc plane, with a harmonic mean of 15.7."]}, "run_times": {"this_property": ["r²SCAN single point with band energies, 11 runs (12 atoms, 196 k-points): from 11 s (bands at 84 k-points) to 74 s (bands at 1,504 k-points) on 16 vCPUs, summing to 5.3 min.", "BoltzTraP2, band interpolation and Boltzmann transport, 4 runs (12 atoms): from 6 s (5 bands, 84 irreducible k-points) to 17 s (7 bands, 1,642 irreducible k-points) on 4 vCPUs (Intel Xeon), summing to 42 s.", "BoltzTraP2, band interpolation and Boltzmann transport (12 atoms, 7 bands, 4,513 irreducible k-points): 56 s on 32 vCPUs (AMD EPYC).", "Together these used 2.0 vCPU-hours."]}}